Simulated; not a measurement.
{"formula": "Na2CaVO(PO4)2", "space_group": "Pnma", "property": "relaxed structure and formation energy", "method": {"name": "r²SCAN+U (U = 1 eV on V)", "program": "dft", "known_error": "On oxides and halides with a U in our tests, it missed measured formation enthalpies by 0.03 eV per atom and volumes by 1% on average. Its competing phases and elements may have used any of our builds. Put on one zero, their energies agreed within 0.13 meV per atom in nine of ten, but about one magnetic run in fifty ended in another state."}, "notes": ["A learned potential took the relaxation's first steps, and DFT finished it. No distortion of lower symmetry was looked for, except any that an order of spins or orbitals brings, so the crystal may be unstable against one.", "The hull is built from a list of measured and predicted phases of these elements, in the same method. Most of those were relaxed by a learned potential and then loosely by DFT, which in a few left the potential's cell as it was.", "The energies of the metals with a U, and of O₂, F₂ and Cl₂, each have a shift that is fitted to measured formation enthalpies.", "A label such as P1 counts that element's sites, in the structure's order.", "Our list of phases has no other structure of this formula, so none was compared.", "In our tests on six oxides and oxyhalides of Ti or V with one d electron, the gap in r²SCAN with a U was 0.1 to 0.7 eV too narrow in three, but about 0.8 too wide in the three whose measured gaps are only 0.1 to 0.2 eV.", "r²SCAN+U can choose the wrong magnetic order, or give one to a crystal that really has none.", "A U can give moments to a compound with one d electron that really has none, as it does the metal SrVO₃, and VO₂, whose ions really pair."], "caution": "Some of these results are doubtful; see the notes after them.", "structure": {"cell": {"a": 10.51, "b": 6.565, "c": 10.047}, "sites": [["Na", "8d", 0.2134, 0.003, 0.1343], ["Ca", "4c", 0.0603, 0.25, 0.4109], ["V", "4c", 0.0329, 0.25, 0.8068], ["P", "4c", 0.321, 0.25, 0.9181], ["P", "4c", 0.4098, 0.25, 0.3639], ["O", "4c", 0.1105, 0.25, 0.6682], ["O", "4c", 0.1746, 0.25, 0.9359], ["O", "4c", 0.2745, 0.25, 0.3056], ["O", "4c", 0.3559, 0.25, 0.7697], ["O", "4c", 0.4073, 0.25, 0.5162], ["O", "8d", 0.0122, 0.5646, 0.8088], ["O", "8d", 0.124, 0.564, 0.4883]], "relaxed_in": "r²SCAN+U (U = 1 eV on V)", "before_relaxation": {"source": "a measured one from the Crystallography Open Database", "space_group": "Pnma", "cell": {"a": 10.523, "b": 6.558, "c": 10.054}, "sites": [["Na", "8d", 0.212, 0.0055, 0.1326], ["Ca", "4c", 0.0603, 0.25, 0.4076], ["V", "4c", 0.0331, 0.25, 0.8072], ["P", "4c", 0.3218, 0.25, 0.918], ["P", "4c", 0.409, 0.25, 0.3634], ["O", "4c", 0.1096, 0.25, 0.6706], ["O", "4c", 0.1762, 0.25, 0.935], ["O", "4c", 0.2733, 0.25, 0.3048], ["O", "4c", 0.3546, 0.25, 0.7713], ["O", "4c", 0.4074, 0.25, 0.5172], ["O", "8d", 0.0135, 0.5673, 0.8092], ["O", "8d", 0.1234, 0.5658, 0.4876]]}}, "values": {"formation_energy_eV_per_atom": -2.749, "energy_above_hull_meV_per_atom": 0, "band_gap_eV": 2.35, "gap_is_direct": false, "least_direct_gap_eV": 2.4, "density_g_per_cm3": 3.29, "volume_Å3_per_atom": 11.55, "magnetic_order": "ferromagnetic", "kind_of_order_is_decided_in_this_method": false, "net_moment_μB_per_formula_unit": 1.0, "dimensions_of_bonding": 3, "is_polar": false, "nearest_neighbours_Å": {"P–O": 1.52, "V–O": 1.61, "Na–O": 2.27, "Ca–O": 2.3}, "neighbours": {"Na": "7 O at 2.27 to 2.60 Å [distorted NaO₇ pentagonal bipyramid]", "Ca": "8 O at 2.30 to 2.64 Å", "V": "6 O (1 at 1.61 and 5 at 1.97 to 2.21 Å) [VO₆ octahedron, uneven bonds, angles 76 to 101°]", "P1 and P2": "4 O at 1.52 to 1.57 Å", "O1": "1 V at 1.61 Å, 2 Na at 2.51 Å and 1 Ca at 2.64 Å", "O2": "1 P at 1.55 Å, 1 V at 1.97 Å (P–O–V 132°) and 2 Na at 2.60 Å", "O3": "1 P at 1.54 Å, 2 Na at 2.45 Å and 1 Ca at 2.49 Å", "O4 and O5": "1 P at 1.53 to 1.54 Å, 1 V at 2.01 to 2.21 Å and 2 Na at 2.27 to 2.40 Å", "O6": "1 P at 1.57 Å, 1 V at 2.08 Å (P–O–V 136°), 1 Na at 2.47 Å and 1 Ca at 2.63 Å", "O7": "1 P at 1.52 Å, 1 Na at 2.29 Å and 2 Ca at 2.30 and 2.50 Å"}, "shortest_distances_of_other_pairs_Å": {"Na–V": 3.13, "Na–Na": 3.24, "Na–Ca": 3.6, "Ca–Ca": 3.95, "Ca–V": 3.99}, "lowest_mixture_of_other_formulas": [{"formula": "NaVO(PO4)", "space_group": "P2_1/c", "share_of_atoms": 0.533, "formation_energy_eV_per_atom": -2.557, "structure_is_from": "the Materials Project"}, {"formula": "NaCaPO4", "space_group": "Pna2_1", "share_of_atoms": 0.467, "formation_energy_eV_per_atom": -2.958, "structure_is_from": "the Materials Project"}], "energy_above_that_mixture_meV_per_atom": -5}, "measured": ["Measured at an unlisted temperature: a = 10.523 Å, b = 6.558 Å and c = 10.054 Å (Chernaya et al., Journal of Solid State Chemistry 177, 2875, 2004; COD 1533357). The relaxed volume is 0.1% smaller. In the measured cell, the relaxed fractional coordinates put every atom within 0.04 Å of its measured place.", "Measured: volume 11.56 Å³/atom (diffraction)."], "notes_on_the_results": {"notes": ["The lowest orders that were compared lie within 1 meV per magnetic atom of each other, so in this method the crystal would order only below about 10 K, if at all, unless other pairs of spins couple more strongly.", "Through its 7 O, Na shares faces with 1 Na and 1 V, edges with 1 Na, 2 Ca and 1 P, and corners with 1 Ca, 2 V and 4 P. Through its 8 O, Ca shares edges with 4 Na, 2 Ca and 2 P, and corners with 2 Na, 3 V and 3 P. Through its 6 O, V shares faces with 2 Na, and corners with 4 Na, 3 Ca and 5 P. Through its 4 O, P1 shares edges with 2 Na and 1 Ca, and corners with 2 Na, 2 Ca and 2 V. Through its 4 O, P2 shares an edge with 1 Ca, and corners with 6 Na, 1 Ca and 3 V.", "The formation energy is relative to bcc Na, fcc Ca, V's fitted energy, black P (measured enthalpies usually start from red P or else from white P, which lies higher) and O₂'s fitted energy.", "The relaxed crystal is itself among the listed phases, one from the Materials Project, and the Materials Project or the COD lists a sample in its space group.", "The magnetic order is undecided, since the lowest states are too close to rank with confidence.", "Occupations of the d shells' natural orbitals, out of 1 for each spin, with U = 1 eV on V: V, majority 0.99, 0.37, 0.28, 0.27, 0.23 and minority 0.32, 0.22, 0.21, 0.20, 0.08.", "The electrons with a U may settle in several states, and this is the lowest that a search found in this cell.", "The band gap is indirect, from a point near k = (0.33, 0, 0.11) to a point near k = (0, 0.44, 0.43). Both edges of the gap belong to the majority spin. The least direct gap within one spin lies at a point near k = (0, 0.4, 0.33). Here k is in the reciprocal axes of the conventional cell."]}, "run_times": {"relaxation_and_ground_state": ["The learned potential PET-OMat, first guess at the structure, which DFT may not use (60 atoms): 16 s on 4 vCPUs (AMD EPYC).", "r²SCAN+U single point, 19 runs (spin-polarised): from 14 s (60 atoms, 12 k-points, light settings) to 83 s (60 atoms, 54 k-points) on 16 vCPUs (AMD EPYC), summing to 10 min.", "r²SCAN+U single point (60 atoms, 16 k-points, light settings): 28 s on 4 vCPUs (AMD EPYC).", "r²SCAN+U search for the lowest filling of the orbitals, 2 runs (60 atoms, 4 k-points, spin-polarised, light settings): 57 s to 1.9 min each on 4 vCPUs (AMD EPYC).", "r²SCAN+U relaxation (60 atoms, 16 k-points, spin-polarised, 7 steps): 59 s on 16 vCPUs (AMD EPYC).", "r²SCAN+U single point with band energies, 2 runs (60 atoms, 54 k-points, spin-polarised): 76 s (bands at 34 k-points) and 98 s (bands at 57 k-points) on 16 vCPUs (AMD EPYC).", "Together these used 4.0 vCPU-hours."]}}